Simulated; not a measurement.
{"formula": "Sc2ZrCu3", "space_group": "P4/mmm", "property": "orbital make-up of the electronic states", "method": {"name": "r²SCAN, with Löwdin's projections of the states", "program": "our DFT code", "known_error": "In our tests on 61 crystals, our DFT code and VASP agreed within 0.05 eV on a centre and 1 point on a share nine times in ten, but another choice of orbitals often changes a share by 10 to 60% of itself, and typically moves a centre by 0.1 eV, or by 0.3 for an early metal's d and 0.7 for a metal's p."}, "notes": ["Our DFT code projects the states on free atoms' orbitals, made orthogonal by Löwdin's method, and our own script averages over energy, so counts and shares are approximate.", "A shell's centre is the mean energy of the middle 80% of its filled states, over all its element's atoms, and its marks are the means around their 10% and 90% points. Its count includes its share of the bonds, so a formally empty shell has one too.", "Energies are from the Fermi level, and states are counted down to −12 eV, or −17 for Sc 3d and Zr 4d. A shell may have gaps between its marks, so its centre is a mean and needn't be a level. Weight in a distant band can pull a mark far out, and the centre too.", "Densities of states are of both spins, and are converged to about 5%, except beside narrow peaks and in dips. Those at the Fermi level are averaged over about 0.1 eV, so beside a steep edge they take in its tail.", "The rest of the states lies in shells that aren't named, such as most elements' outer s, or in no orbital, as between the atoms. Most metals' empty p shells aren't projected on, so their neighbours' counts and shares take in part of that weight.", "The d shell of Sc is wide enough to take in part of the neighbours' states, so its weight in the filled states and at the Fermi level can be too high.", "The remaining notes are on the crystal's structure and ground state.", "r²SCAN can give a metal moments that are too large, or that the real one lacks, and can choose the wrong order."], "caution": "The crystal's structure or ground state is in some doubt; see the notes after the results.", "structure": {"cell": {"a": 3.229, "c": 9.819}, "sites": [["Sc", "2g", 0, 0, 0.3353], ["Zr", "1a", 0, 0, 0], ["Cu", "1d", 0.5, 0.5, 0.5], ["Cu", "2h", 0.5, 0.5, 0.1719]], "relaxed_in": "r²SCAN", "starting_structure": "a calculated one from the Alexandria database"}, "values": {"filled_shells": {"Sc 3d": {"electrons_per_atom": 1.9, "centre_eV": -1.95, "lower_mark_eV": -4.2, "upper_mark_eV": -0.3}, "Zr 4d": {"electrons_per_atom": 3.3, "centre_eV": -1.96, "lower_mark_eV": -4.3, "upper_mark_eV": -0.3}, "Cu 3d": {"electrons_per_atom": 9.7, "centre_eV": -3.38, "lower_mark_eV": -3.9, "upper_mark_eV": -2.7}}, "states_at_the_fermi_level_per_eV_per_atom": 0.65, "mean_states_per_eV_per_atom_in_ranges_from_the_fermi_level": {"−1.5 to 0 eV": 0.66, "−0.3 to 0 eV": 0.67, "0 to 0.3 eV": 0.78, "0 to 1.5 eV": 0.83}, "shares_at_the_fermi_level_percent": {"Sc 3d": 39, "Zr 4d": 26, "Cu 3d": 8, "the rest": 26}, "states_at_the_fermi_level_per_eV_per_atom_of_its_element": {"Sc 3d": 0.77, "Zr 4d": 1.03, "Cu 3d": 0.11}}, "ground_state": {"method": "r²SCAN", "program": "our DFT code", "energy_above_hull_meV_per_atom": 23, "magnetic_order": "antiferromagnetic", "kind_of_order_is_decided_in_this_method": false}, "notes_on_the_results": {"notes": ["Within 1.5 eV of the Fermi level the density of states, per eV and atom and averaged over about 0.1 eV, is highest (1.45) at +0.65 eV. It stays above half of that from +0.08 to +0.78 eV. Within 1.5 eV of the Fermi level it is lowest (0.24) at +0.90 eV.", "The remaining notes are on the crystal's structure and ground state.", "The magnetic order is undecided, since the lowest states are too close to rank with confidence."]}, "run_times": {"this_property": ["Our DFT code, r²SCAN single point with density of states (12 atoms, 363 k-points, 1,600-point k-mesh for the density of states, spin-polarised): 35 s on 16 vCPUs (AMD EPYC)."]}}